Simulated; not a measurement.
{"formula": "Cs2AsTe3", "space_group": "P2_1/c", "property": "electric field gradients and quadrupole couplings", "method": {"name": "r²SCAN+rVV10", "program": "dft", "known_error": "In our tests on 74 crystals, 83 quadrupole couplings of various elements lay typically 10% from the measured ones, and within 25% four times in five, though small ones can be far off."}, "notes": ["The gradients are for atoms at rest. Vzz is the tensor's principal value of largest size. A coupling is the size of eQVzz/h, for the isotope's tabulated quadrupole moment Q (Stone, IAEA, INDC(NDS)-0833, 2021). A site's number counts its element's sites in the structure's order.", "Spin–orbit coupling is left out, which can move the gradients at and beside Te. In our tests it moved some heavy elements' by next to nothing, and Bi's in Bi₂Se₃ by over half.", "The remaining notes are on the crystal's structure and ground state.", "Without spin–orbit coupling, a narrow gap in r²SCAN+rVV10 of a compound of Sb, Te, Hg or Tl can be too wide as well as too narrow."], "values": {"sites": {"Cs1": {"Vzz_1e21_V_per_m2": -3.18, "asymmetry": 0.45, "isotope": "133Cs", "quadrupole_coupling_size_MHz": 0.264, "highest_NQR_line_MHz": 0.055}, "Cs2": {"Vzz_1e21_V_per_m2": -2.53, "asymmetry": 0.57, "isotope": "133Cs", "quadrupole_coupling_size_MHz": 0.21, "highest_NQR_line_MHz": 0.043}, "As": {"Vzz_1e21_V_per_m2": -13.3, "asymmetry": 0.47, "Vzz_axis": "at 43° to its shortest bond (to As)", "isotope": "75As", "quadrupole_coupling_size_MHz": 100, "highest_NQR_line_MHz": 51.9}, "Te1": {"Vzz_1e21_V_per_m2": 86.6, "asymmetry": 0.08}, "Te2": {"Vzz_1e21_V_per_m2": -68.5, "asymmetry": 0.38}, "Te3": {"Vzz_1e21_V_per_m2": 64.7, "asymmetry": 0.18}}}, "structure": {"cell": {"a": 10.765, "b": 9.447, "c": 11.317, "beta": 118.61}, "sites": [["Cs", "4e", 0.2322, 0.1083, 0.0296], ["Cs", "4e", 0.2464, 0.5909, 0.2031], ["As", "4e", 0.4559, 0.6015, 0.9256], ["Te", "4e", 0.0263, 0.7254, 0.8375], ["Te", "4e", 0.1916, 0.0039, 0.3475], ["Te", "4e", 0.4992, 0.7163, 0.6099]], "relaxed_in": "r²SCAN+rVV10", "starting_structure": "a calculated one from the Materials Project"}, "ground_state": {"method": "r²SCAN+rVV10", "program": "dft", "energy_above_hull_meV_per_atom": 6, "magnetic_order": "none"}, "notes_on_the_results": {"notes": ["By Löwdin's projections, As's p orbital along the axis of Vzz holds 1.20 electrons, and the two across it 0.99 each on average. These counts move charge from anions to cations, so they compare only between sites with like neighbours, and to about 0.03 electron. In our tests such counts followed large changes of a gradient, but not always those of about 10%."]}, "run_times": {"this_property": ["r²SCAN+rVV10 single point with electric field gradients (24 atoms, 48 k-points): 34 s on 16 vCPUs (AMD EPYC).", "r²SCAN+rVV10 single point (24 atoms, 48 k-points): 50 s on 16 vCPUs (AMD EPYC).", "Together these used 22 vCPU-minutes."]}}